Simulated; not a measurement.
{"material": "rock-salt MgO with 3 Be for Mg in 16 formula units, with its cations in a quasi-random order, stress-free", "wanted": "its permittivity, soft modes and gap, as a capacitor's dielectric", "series": ["rock-salt MgO with n times 1 Be for Mg, with its cations in a quasi-random order, stress-free: the share changes"], "method": "Plane-wave PAW DFT in VASP 6.6.1 (a patched build, r10), at 0 K and without spin, in a neutral periodic cell, Mg₁₃Be₃O₁₆. It has a cutoff of 600 eV, mostly the GW potentials, a correction for Pulay stress, and 16 k-points, moved a quarter of a step off Γ. Its cations' order is the one in that cell whose pair correlations are nearest to a random alloy's. The learned potential PET-MAD searched for distortions from 198 shaken starts, and PBEsol relaxed its lowest 5 minima and went on from the lowest. As each Be can leave its site in many ways, the stress-free cell at first had three searches, of which a later one replaced the first only if PBEsol put it 3 meV per formula unit lower. Each functional relaxed the atoms and the lattice itself, and went on downhill wherever a vibration at Γ was unstable, alone or with a strain, whose stiffness was taken from the learned potential. So only distortions with this cell's period were tried. PBEsol then relaxed the cell again from the lowest minimum of at least eight more searches, each four times as long as the first and from another seed. None ended in another form of this phase that was clearly lower. Lower forms may remain. Force constants are by central differences: along all 93 directions in PBEsol, and along the soft and polar ones (16 in r²SCAN+rVV10 and 21 in the LDA) in the others, with PBEsol's between the rest. Optical permittivities and Born charges are by perturbation theory, which VASP doesn't have for meta-GGAs. So each permittivity that is labelled r²SCAN+rVV10 has that functional's structure and forces, but PBEsol's optical part and Born charges on that structure. For fields of 1 MV/cm, the atoms are relaxed at fixed strain under the field's forces on their zero-field Born charges, with the symmetry that the field leaves. Gaps are on a finer mesh through Γ. A hybrid's is for the r²SCAN+rVV10 structure, as PBEsol's gap there plus the hybrid's change from it on a coarse mesh. The dielectric-dependent hybrid is PBE0 with its share of exact exchange set to 1 over PBEsol's mean optical permittivity there.", "definitions": "Permittivities are relative and at fixed strain, for one domain with classical ions at 0 K, and have no part from moving walls, hopping defects or carriers. a, b and c are the conventional axes of the ideal rock-salt structure, as this cell deforms them. Where it shears them, values along a, b and c are along the three perpendicular directions that lie nearest to them. A mean is a third of the trace. A numerical range is for every force constant being 0.1 eV/Å² stiffer or softer, and a permittivity is given as over a value where a direction that carries a dipole is too flat to resolve. The permittivity between two fields is the change in electric displacement over the change in field, each applied to the relaxed cell. An axis's soft mode is the lowest transverse vibration that gives at least a tenth of the ions' permittivity along it, or else the one that gives most. Where several give about a tenth, a slight change in the forces can change which that is. A negative frequency is an imaginary one. A polar distortion is one that allows a polarisation which the ions on their ideal sites wouldn't, and may be only a dopant's off-centring. Shifts are from the nearest ideal sites, less the anions' mean shift. Their polarisation has no part from the electrons, and includes that of the atoms that move around a dopant or vacancy, which isn't ferroelectricity. Space groups hold within 0.012 Å, and coordinations are Hoppe's effective ones. A cell's framework is the bonds of the cations on Mg's sites, up to 1.3 times each one's mean length. The cell counts as its phase while it keeps most of the ideal framework's bonds, gains few others, and keeps roughly its shape, so it may be tilted, distorted, or rebuilt around a dopant.", "known_errors": ["Against measurements, where the first method is judged by marks that were set beforehand. In these checks alone, a cell with any polar distortion counts as having a 1/ε of 0, since none of the measured crystals is ferroelectric.", "1/ε of rock-salt oxides at room temperature, in r²SCAN+rVV10, PBEsol and the LDA: 4 values are off by a mean 20%, 32% and 29%, or with signs −18%, −32% and −27% (mark 20%). That passes.", "1/ε between undoped oxides or their axes, in r²SCAN+rVV10, PBEsol and the LDA: 20 changes are off by 23%, 24% and 26% of their mean size (mark 50%); the sign is right in 20, 20 and 20 of 20 (mark 80%). That passes. Scored again afterwards, with each polar cell's own permittivity: 20 changes are off by 24%, 26% and 26% of their mean size; the sign is right in 20, 19 and 20 of 20.", "1/ε with doping or alloying, in rutile, perovskites and MgO, where Al in rutile has only a sign, in r²SCAN+rVV10, PBEsol and the LDA: 7 changes are off by 132%, 122% and 136% of their mean size (mark 50%); the sign is right in 8, 5 and 7 of 10 (mark 80%). That misses. Scored again afterwards, with each polar cell's own permittivity: 7 changes are off by 62%, 72% and 63% of their mean size; the sign is right in 8, 6 and 7 of 10.", "The permittivity in a field has no check against measurements for such oxides.", "Undoped oxides' soft modes at room temperature, in r²SCAN+rVV10, PBEsol and the LDA: 11 values are off by a mean 17%, 27% and 15%, or with signs −14%, −27% and −9% (mark 15%). That misses.", "Undoped oxides' lattice constants at room temperature, in r²SCAN+rVV10, PBEsol and the LDA: 12 values are off by a mean 0.2%, 0.3% and 1.2%, or with signs −0.2%, −0.3% and −1.2% (mark 0.5%). That passes.", "Undoped oxides' optical permittivity, which for the first method is PBEsol's on its structure, in r²SCAN+rVV10, PBEsol and the LDA: 7 values are off by a mean 15%, 16% and 15%, or with signs 15%, 16% and 15% (mark 10%). That misses.", "Undoped oxides' gaps, mostly optical ones, in HSE06, the dielectric-dependent hybrid, r²SCAN+rVV10, PBEsol and the LDA: 18 values are off by a mean 8%, 6%, 29%, 42% and 40%, or with signs −2.6%, 3.0%, −29%, −42% and −40% (mark 10%); 11 changes are off by 38%, 20%, 38%, 48% and 43% of their mean size (mark 50%); the sign is right in 10, 11, 10, 9 and 10 of 11 (mark 80%). That passes.", "Measured films of about Mg₁₃Be₃O₁₆ have a permittivity of 18 (Lee and others), nearly twice MgO's, which this method misses: r²SCAN+rVV10 gives about 9.6, against MgO's 9.5.", "A finer k-mesh moved a soft mode's force constant by up to 0.1 eV/Å² in rutile, anatase and SrTiO₃, which is about 3% of a permittivity of 100, and 30% of one of 1,000. Equivalent axes can differ by as much. Four cases were repeated whole on finer meshes, which moved their gaps by under 1%.", "In the first 63 repeats in Quantum ESPRESSO, with other potentials, PBEsol's 1/ε differed by a median 3%. Soft crystals differed more: KTaO₃'s permittivity was about 330 here and 2,500 there, and BaO's 109 and 75.", "A doped cell is one arrangement, and not an average over them. So the arrangement, and the cell's shape, can decide the sign of a change, and of a trend with the share.", "The learned potential slightly favours polar forms. Of the first 135 cells that were searched again from another seed, two ended lower, by 1 and 4 meV per formula unit. "], "static_permittivity_along_a_b_c": {"r²SCAN+rVV10": [9.13, 9.49, 10.2], "PBEsol": [9.74, 10.2, 10.8], "LDA": [9.25, 9.88, 10.4]}, "mean_static_permittivity": {"r²SCAN+rVV10": 9.59, "PBEsol": 10.2, "LDA": 9.84}, "optical_permittivity_along_a_b_c": {"PBEsol on the r²SCAN+rVV10 structure": [3.16, 3.19, 3.21], "PBEsol": [3.18, 3.21, 3.23], "LDA": [3.13, 3.16, 3.18]}, "along c (the most polarisable axis in PBEsol)": {"static_permittivity's_numerical_range": {"r²SCAN+rVV10": [10.1, 10.2], "PBEsol": [10.7, 10.9], "LDA": [10.3, 10.5]}, "permittivity_between_fields_of_±1_MV_per_cm": {"r²SCAN+rVV10": 10.2, "PBEsol": 10.8, "LDA": 10.4}, "polarisation_gained_in_each_field_uC_per_cm2": {"r²SCAN+rVV10": [0.81, 0.81], "PBEsol": [0.87, 0.87], "LDA": [0.83, 0.83]}, "energy_stored_in_each_field_J_per_cm3": {"r²SCAN+rVV10": [0.41, 0.4], "PBEsol": [0.43, 0.43], "LDA": [0.42, 0.42]}}, "soft_mode_along_a_b_c_per_cm": {"r²SCAN+rVV10": [445, 409, 423], "PBEsol": [421, 333, 391], "LDA": [450, 347, 396]}, "its_share_of_the_ions'_permittivity": {"r²SCAN+rVV10": [0.14, 0.08, 0.29], "PBEsol": [0.09, 0.08, 0.11], "LDA": [0.11, 0.1, 0.21]}, "the_cell's_lowest_and_highest_optical_vibration_per_cm": {"PBEsol": [175, 888]}, "gap_eV": {"r²SCAN+rVV10": 5.29, "PBEsol": 4.3, "LDA": 4.68, "HSE06": 6.24, "dielectric-dependent hybrid": 7.64}, "dielectric-dependent_hybrid's_share_of_exact_exchange": 0.314, "space_group": {"r²SCAN+rVV10": "P1, with a polar distortion", "PBEsol": "P1, with a polar distortion", "LDA": "P1, with a polar distortion"}, "a_b_c_A": {"r²SCAN+rVV10": [4.172, 4.147, 4.166], "PBEsol": [4.194, 4.166, 4.182], "LDA": [4.145, 4.114, 4.123]}, "angles_deg": {"r²SCAN+rVV10": [89.7, 89.8, 90.4], "PBEsol": [89.7, 89.8, 90.4], "LDA": [89.7, 89.8, 90.4]}, "volume_per_formula_unit_A3": {"r²SCAN+rVV10": 18.01, "PBEsol": 18.26, "LDA": 17.58}, "mean_polar_shift_of_Mg_along_a_b_c_A": {"r²SCAN+rVV10": [-0.043, 0.019, -0.015], "PBEsol": [-0.044, 0.02, -0.016], "LDA": [-0.042, 0.018, -0.014]}, "polarisation_of_the_ions'_shifts_by_formal_charges_uC_per_cm2": {"r²SCAN+rVV10": 23.0, "PBEsol": 22.5, "LDA": 22.1}, "what_explains_them_in_r²SCAN+rVV10": {"by_element": {"Mg": {"mean_bond_A": 2.081, "shortest_bond_A": 1.966, "coordination": 5.8, "largest_shift_A": 0.16, "mean_PBEsol_born_charge_along_a_b_c_e": [1.97, 1.97, 1.97]}, "Be": {"mean_bond_A": 1.61, "shortest_bond_A": 1.559, "coordination": 2.9, "largest_shift_A": 0.76, "mean_PBEsol_born_charge_along_a_b_c_e": [1.85, 1.9, 1.98]}, "O": {"largest_shift_A": 0.23, "mean_PBEsol_born_charge_along_a_b_c_e": [-1.95, -1.95, -1.97]}}, "framework's_bonds": {"ideal": 96, "lost": 9, "new": 0}, "valence_edge": {"over_the_mean_potential_at_the_oxygen_cores_eV": 121.7, "elements'_shares": {"O": 0.97}}, "conduction_edge": {"over_the_mean_potential_at_the_oxygen_cores_eV": 126.99, "elements'_shares": {"O": 0.5, "Mg": 0.34, "Be": 0.16}}}, "changes": {"from": "rock-salt MgO, stress-free", "1000 over the mean static permittivity": {"r²SCAN+rVV10": -1.4, "PBEsol": -1.3, "LDA": -4.7, "methods_agree_on_the_sign": "yes"}, "the permittivity between fields of ±1 MV/cm along the most polarisable axis": {"r²SCAN+rVV10": 0.73, "PBEsol": 0.7, "LDA": 1.0, "methods_agree_on_the_sign": "yes"}, "the gap, in eV": {"r²SCAN+rVV10": -0.46, "PBEsol": -0.35, "LDA": -0.36, "HSE06": -0.42, "dielectric-dependent hybrid": -0.47, "methods_agree_on_the_sign": "yes"}}, "r²SCAN+rVV10_structure": {"cell_A": [[4.163, 4.145, 4.184], [4.151, 4.12, -4.147], [-4.192, 4.148, -4.159]], "fractional_positions": {"Mg": "0.2429 0.0088 0.7350; 0.0080 0.2503 0.2512; 0.9943 0.0074 0.9842; 0.2595 0.2422 0.0126; 0.0102 0.7490 0.7489; 0.9999 0.4898 0.5089; 0.4938 0.2477 0.7480; 0.2320 0.5044 0.2364; 0.2505 0.7563 0.4909; 0.7517 0.0154 0.2572; 0.7654 0.4845 0.7587; 0.4941 0.7496 0.2515; 0.5081 0.5126 0.9942", "Be": "0.5903 0.9016 0.5993; 0.6451 0.2485 0.4827; 0.7495 0.7567 0.0865", "O": "0.0100 0.9928 0.4955; 0.0120 0.2482 0.7569; 0.0109 0.4941 0.9946; 0.5222 0.9864 0.0077; 0.2450 0.9933 0.2395; 0.5111 0.4782 0.4930; 0.9758 0.7598 0.2284; 0.2559 0.5028 0.7448; 0.2408 0.2621 0.4968; 0.5106 0.2685 0.2477; 0.7250 0.0205 0.7033; 0.5057 0.7596 0.7300; 0.2478 0.7553 0.9921; 0.7470 0.5388 0.2226; 0.7473 0.2532 0.9934; 0.7375 0.7617 0.5074"}}, "run_times": ["a search with the learned potential PET-MAD, 5 runs (8 to 32 atoms): 26 to 147 s each on 16 vCPUs (AMD EPYC, Intel Xeon).", "a search with the learned potential PET-MAD, 17 runs (32 atoms): 109 to 289 s each on 32 vCPUs (AMD EPYC, Intel Xeon).", "PBEsol relaxation in VASP, 16 runs (32 atoms): 54 to 128 s each on 32 vCPUs (AMD EPYC, Intel Xeon).", "PBEsol forces on displaced atoms in VASP, 14 runs (32 atoms): 296 to 549 s each on 32 vCPUs (AMD EPYC, Intel Xeon).", "r²SCAN+rVV10 relaxation in VASP, 3 runs (32 atoms): 329 to 838 s each on 32 vCPUs (AMD EPYC, Intel Xeon).", "PBEsol permittivity and Born charges by perturbation theory in VASP, 2 runs (32 atoms): 206 to 369 s each on 32 vCPUs (AMD EPYC).", "r²SCAN+rVV10 forces on displaced atoms in VASP, 13 runs (32 atoms): 204 to 649 s each on 32 vCPUs (AMD EPYC, Intel Xeon).", "LDA relaxation in VASP, 3 runs (32 atoms): 54 to 234 s each on 32 vCPUs (AMD EPYC, Intel Xeon).", "LDA forces on displaced atoms in VASP, 7 runs (32 atoms): 72 to 456 s each on 32 vCPUs (AMD EPYC).", "r²SCAN+rVV10 relaxation under constant forces in VASP, 2 runs (32 atoms): 429 to 521 s each on 32 vCPUs (AMD EPYC).", "PBEsol relaxation under constant forces in VASP, 2 runs (32 atoms): 79 to 151 s each on 32 vCPUs (AMD EPYC).", "LDA permittivity and Born charges by perturbation theory in VASP (32 atoms): 248 s on 32 vCPUs (AMD EPYC).", "LDA relaxation under constant forces in VASP, 2 runs (32 atoms): 111 to 147 s each on 32 vCPUs (AMD EPYC).", "r²SCAN+rVV10 levels on a fine mesh in VASP (32 atoms): 153 s on 32 vCPUs (AMD EPYC).", "PBEsol levels on a fine mesh in VASP, 3 runs (32 atoms): 93 to 266 s each on 32 vCPUs (AMD EPYC, Intel Xeon).", "LDA levels on a fine mesh in VASP (32 atoms): 60 s on 32 vCPUs (Intel Xeon).", "HSE06 single point in VASP, 4 runs (8 to 32 atoms): 30 to 565 s each on 32 vCPUs (AMD EPYC).", "dielectric-dependent hybrid single point in VASP (32 atoms): 491 s on 32 vCPUs (AMD EPYC).", "PBEsol relaxation in VASP, 4 runs (8 to 16 atoms): 9 to 29 s each on 16 vCPUs (AMD EPYC, Intel Xeon).", "PBEsol forces on displaced atoms in VASP (16 atoms): 86 s on 16 vCPUs (AMD EPYC).", "r²SCAN+rVV10 relaxation in VASP, 2 runs (8 to 16 atoms): 57 to 439 s each on 16 vCPUs (AMD EPYC, Intel Xeon).", "PBEsol permittivity and Born charges by perturbation theory in VASP (16 atoms): 111 s on 16 vCPUs (Intel Xeon).", "r²SCAN+rVV10 forces on displaced atoms in VASP (16 atoms): 383 s on 16 vCPUs (AMD EPYC).", "LDA relaxation in VASP, 2 runs (8 to 16 atoms): 5 to 36 s each on 16 vCPUs (Intel Xeon).", "LDA forces on displaced atoms in VASP (16 atoms): 42 s on 16 vCPUs (AMD EPYC).", "PBEsol levels on a fine mesh in VASP, 2 runs (8 to 16 atoms): 25 to 38 s each on 16 vCPUs (AMD EPYC, Intel Xeon)."]}